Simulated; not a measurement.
{"material": "amorphous Si₃N₄", "defect": "Ca in place of Si", "method": "These results are calculated by density functional theory, in the hybrid HSE06 unless a key names another functional. The film is modelled by 6 periodic cells, with no surface, which were chosen from 32 for a low energy, a wide gap and few dangling bonds. First learned NEP potentials quenched them from the melt at about 20 K/ps and a chosen density, with springs against gas molecules, and the learned PET-MAD-S 1.6 annealed those. r²SCAN then aged each by keeping whichever of over 100 local disturbances lowered it, and r²SCAN+rVV10 relaxed it to zero stress. Plain r²SCAN then relaxed its atoms once more. Each site is a random Si atom of a cell. The film only relaxes about the defect, and isn't melted or annealed with it, so an impurity that was there during growth may be bonded otherwise. Our plane-wave PAW DFT code relaxed each charge at fixed volume and spin, first in r²SCAN (500 eV) from distorted starts and from the neighbouring charges' structures, and then in HSE06 (450 eV) from the best of those, at Γ. Spin–orbit coupling and zero-point motion are left out. Charged cells have Kumagai and Oba's correction, and vertical levels that of Gake et al., both in our own code, with the film's dielectric constants from perturbation theory in r²SCAN, at Γ in one to three of its cells.", "known_error": "In our tests, mostly on vacancies, H and main-group guests in oxides and nitrides, a site's thermodynamic level in HSE06 moved by 0.05 eV in VASP at the same structures (root mean square), by 0.2 in a cell four times as large, and by 0.2 with 60% more starts, which moved a mean of six sites by 0.1. Most hardly moved, and a few by 1 eV or more. Those starts moved HSE06's vertical levels by 0.4 eV, and formation energies in both HSE06 and r²SCAN by 0.2, apart from two sites in Si₃N₄. Where we compared them, HSE06's gaps of such cells lay from about 1.5 eV under measured ones (SiO₂ and AlN) to about 1 over (Nb₂O₅), so whether a level near an edge is in a real film's gap isn't settled.", "check_against_measurements": "We found no measured level of an identified defect in an amorphous nitride. In HSE06, eleven vertical levels in amorphous oxides were 0.9 eV from measured absorption, photoemission and detrapping energies (root mean square), which misses our bar of 0.6, though an absorption also has the attraction that these leave out. The error in a change was 1.2 eV, against 2.1 for predicting none. HSE06's thermodynamic levels in two silicate glasses failed against redox potentials in melts: under 80% of pairs were in order, and changes were worse than predicting none. A melt compensates each charge and these cells don't, and the errors follow the defect's charge, by about 1 eV for each unit.", "warnings": [], "definitions": "A level is the Fermi level at which two relaxed charges are equal in energy, whatever barrier lies between them. A vertical level keeps the atoms of its first charge, and has no attraction between electron and hole. Each method's edges are its own highest filled and lowest empty levels of the same cell with nothing added. They can be tail states, and they and the film's own traps can lie on the miscoordinated atoms that a fast quench leaves. U is the level at which a charge gains an electron less that at which it loses one. It is given only at sites where every carrier is on or beside the defect, and the spin on the Ca changes in both steps with no bond between anions made or broken, so its mean needn't be the difference of the mean levels. A carrier counts as spread if under about half of it lies in a sphere of 15 atoms' volume. So small a cell can't hold a shallow, hydrogen-like state. A state with no unpaired electron is spin-restricted. Each method has its own state of each charge, which is the lowest that it found, except that one with a spread carrier has to be 0.7 eV lower to count, and one with a carrier trapped elsewhere 0.5 eV. Charges that weren't tried can be lower, as the film itself can trap further carriers. A bond is any contact within 0.45 Å of the covalent radii's sum that no third atom bridges at over 80°. Formation energies have the Fermi level at the method's own valence edge, and exchange atoms with fcc Ca and Si. They leave out what the glass itself gained, where undoing the defect shows a gain. If the Ca held all the change, its formal valence would be the charge plus 4. An atom's spin or share is that in its Voronoi cell.", "charges_tried": ["0", "−1", "−2"], "site": "5 of 6", "place_angstrom": [5.34, 4.91, 4.3], "bonds_of_the_Si_that_was_there_in_r2scan": "N at 1.69, N at 1.75, N at 1.76, N at 1.79 Å", "the_host_cells_atoms_by_number_of_bonds_in_r2scan": {"N": {"3": 62, "4": 2}, "Si": {"4": 46, "5": 2}}, "structure_before_relaxing_made_from_the_r2scan_host": {"lattice_angstrom": [[10.525, -0.231, 0.111], [-0.231, 10.888, -0.115], [0.111, -0.115, 10.634]], "positions_angstrom": {"N1": [6.14, 2.13, 5.63], "N2": [4.15, 8.65, 9.41], "N3": [0.0, 9.87, 6.11], "N4": [9.1, 1.1, 1.69], "N5": [2.66, 4.14, 2.03], "N6": [0.7, 3.73, 5.88], "N7": [0.6, 5.98, 2.21], "N8": [2.1, 9.37, 7.78], "N9": [10.3, 8.04, 4.06], "N10": [5.44, 8.87, 4.57], "N11": [0.12, 5.37, 7.87], "N12": [2.52, 6.54, 8.42], "N13": [10.25, 6.74, 10.46], "N14": [2.95, 8.1, 3.12], "N15": [2.86, 10.4, 5.28], "N16": [4.92, 2.4, 8.09], "N17": [0.61, 7.28, 6.35], "N18": [9.26, -0.08, 9.71], "N19": [9.66, 2.34, 9.97], "N20": [4.09, 3.38, 10.2], "N21": [3.01, 10.22, 1.38], "N22": [3.93, 6.18, 0.25], "N23": [1.98, 7.76, 0.43], "N24": [7.97, 9.68, 3.12], "N25": [8.22, 8.2, 5.68], "N26": [0.35, 0.19, 3.72], "N27": [6.12, 10.61, 1.55], "N28": [1.26, 1.12, 6.49], "N29": [5.15, 4.62, 6.05], "N30": [10.47, 2.83, 3.38], "N31": [7.03, 5.16, 3.85], "N32": [1.1, 1.26, 0.99], "N33": [8.49, 5.02, 9.68], "N34": [3.44, 2.35, 5.84], "N35": [2.41, 1.85, 3.49], "N36": [1.78, 5.57, 4.56], "N37": [8.13, 8.81, 0.47], "N38": [6.83, 9.54, 8.66], "N39": [6.42, 5.4, 0.99], "N40": [5.69, 7.95, 1.97], "N41": [5.95, 7.3, 7.39], "N42": [8.55, 3.98, 1.61], "N43": [3.24, 7.78, 5.89], "N44": [8.38, 3.35, 5.62], "N45": [6.32, 7.19, 10.03], "N46": [8.67, 6.76, 2.26], "N47": [4.72, 10.14, 7.23], "N48": [7.15, 2.58, 10.06], "N49": [4.84, 0.74, 3.73], "N50": [4.03, 1.66, 1.36], "N51": [7.44, 1.88, 3.26], "N52": [3.21, 0.65, 9.47], "N53": [7.64, 5.71, 6.67], "N54": [7.04, 10.66, 5.75], "N55": [5.97, 4.81, 8.76], "N56": [2.23, 3.36, 8.13], "N57": [9.67, 5.49, 4.77], "N58": [7.55, 1.21, 7.78], "N59": [4.93, 3.42, 3.47], "N60": [4.44, 6.27, 3.86], "N61": [1.66, 4.91, 10.36], "N62": [8.75, 7.65, 8.43], "N63": [0.15, 9.09, 1.59], "N64": [9.34, 1.27, 5.51], "Si65": [6.0, 5.54, 7.22], "Si66": [1.6, 10.38, 6.49], "Si67": [8.34, 9.19, 9.41], "Si68": [9.95, 9.41, 3.14], "Si69": [3.11, 4.68, 0.42], "Si70": [2.07, 8.8, 1.75], "Si71": [3.39, 1.04, 4.69], "Si72": [2.76, 0.76, 0.57], "Si73": [5.68, 3.25, 9.38], "Si74": [6.94, 5.61, 9.91], "Si75": [6.44, 10.62, 7.35], "Si76": [1.4, 4.75, 3.05], "Si77": [4.68, 0.23, 2.08], "Si78": [8.56, 3.54, 10.53], "Si79": [7.62, 5.35, 2.2], "Si80": [7.73, 0.42, 2.46], "Si81": [8.31, 1.43, 9.26], "Si82": [0.03, 0.45, 5.46], "Si83": [3.52, 10.02, 8.53], "Si84": [10.05, 1.04, 0.24], "Si85": [0.92, 6.4, 0.55], "Si86": [4.72, 7.88, 3.34], "Si87": [3.43, 2.38, 8.95], "Si88": [5.4, 6.75, 0.8], "Si89": [5.9, 2.08, 3.99], "Si90": [7.67, 7.37, 7.05], "Si91": [4.92, 2.91, 6.47], "Si92": [7.75, 1.63, 6.09], "Si93": [7.14, 9.31, 4.81], "Si94": [3.21, 7.25, 9.87], "Si95": [9.61, 6.15, 8.97], "Si96": [9.91, 2.84, 5.18], "Si97": [3.59, 2.8, 2.58], "Si98": [9.41, 7.81, 1.01], "Si99": [4.15, 9.3, 5.74], "Si100": [8.1, 4.95, 5.23], "Si101": [0.47, 5.53, 5.91], "Si102": [8.87, 2.61, 2.54], "Si103": [2.08, 7.7, 7.17], "Si104": [0.91, 1.52, 2.78], "Si105": [9.96, 6.51, 3.39], "Si106": [2.89, 6.87, 4.43], "Si107": [6.92, 9.07, 1.65], "Si108": [1.61, 4.97, 8.63], "Si109": [10.02, 8.13, 5.72], "Si110": [5.72, 8.21, 8.82], "Si111": [1.89, 2.71, 6.55], "Ca112": [5.34, 4.91, 4.3]}}, "gap_in_hse06_ev": 4.1, "gap_in_r2scan_ev": 3.12, "levels": [{"charges": "0/−1", "above_valence_edge_in_hse06_ev": 0.45, "below_conduction_edge_in_hse06_ev": 3.65, "above_valence_edge_in_r2scan_ev": 0.07, "notes_on_hse06": ["Here a carrier lies mainly on the film's atoms beyond the defect's first neighbours at charge 0 and −1, in a trap that the film has anyway or that the defect made."]}, {"charges": "−1/−2", "above_valence_edge_in_hse06_ev": 0.86, "below_conduction_edge_in_hse06_ev": 3.25, "above_valence_edge_in_r2scan_ev": 0.5, "notes_on_hse06": ["Here a carrier lies mainly on the film's atoms beyond the defect's first neighbours at charge −1, in a trap that the film has anyway or that the defect made."]}], "gained_by_the_glass_itself_in_hse06_ev": 0.42, "gained_by_the_glass_itself_in_r2scan_ev": 0.36, "states_in_hse06": [{"charge": "0", "unpaired_electrons": 2, "carriers": "some trapped elsewhere in the film", "lowest_of_the_charges_tried_at_fermi_levels": "below 0.45 eV", "formation_energy_in_r2scan_ev": 2.97, "bonds_of_the_added_Ca": "N at 2.16, N at 2.23, N at 2.25, N at 2.25 Å", "atoms_with_most_spin": [{"atom": "N54", "spin": 0.72, "from_the_added_atom_angstrom": 5.8, "bonds": "Si at 1.71, Si at 1.73 Å"}, {"atom": "N50", "spin": 0.52, "from_the_added_atom_angstrom": 4.9, "bonds": "Si at 1.76, Si at 1.78, Si at 1.83 Å"}, {"atom": "N20", "spin": 0.28, "from_the_added_atom_angstrom": 5.3, "bonds": "Si at 1.72, Si at 1.75, Si at 1.84 Å"}], "other_minima": [{"uncorrected_energy_over_this_in_hse06_ev": 0.06, "unpaired_electrons": 2}, {"uncorrected_energy_over_this_in_hse06_ev": 0.26, "unpaired_electrons": 2}, {"uncorrected_energy_over_this_in_hse06_ev": 0.55, "unpaired_electrons": 0}], "unpaired_electrons_tried_in_either_method": [0, 2], "starts": {"HSE06": 4, "r²SCAN": 29}, "largest_force_ev_per_angstrom": 0.037, "relaxed_positions_of_atoms_that_moved_over_0.15_angstrom": {"N4": [8.99, 0.91, 1.59], "N7": [0.9, 6.15, 2.24], "N9": [10.47, 7.98, 4.15], "N14": [2.64, 8.49, 3.31], "N17": [0.8, 7.36, 6.26], "N20": [4.09, 3.19, 10.29], "N22": [3.98, 6.04, 0.16], "N24": [8.1, 9.62, 3.3], "N27": [6.05, 10.42, 1.34], "N29": [5.07, 4.49, 6.56], "N30": [10.21, 2.54, 3.38], "N31": [7.22, 5.3, 3.91], "N33": [8.45, 5.14, 9.89], "N36": [1.92, 5.89, 4.63], "N39": [6.39, 5.5, 1.23], "N40": [5.38, 7.99, 1.92], "N42": [8.45, 3.83, 1.67], "N43": [3.23, 7.93, 5.93], "N45": [6.37, 7.43, 10.17], "N46": [8.86, 6.68, 2.24], "N49": [4.78, 0.57, 3.65], "N51": [7.35, 1.54, 3.21], "N54": [6.95, 10.5, 5.75], "N55": [5.98, 4.87, 9.07], "N59": [4.97, 3.22, 3.36], "N60": [3.96, 6.33, 2.93], "Si65": [6.06, 5.43, 7.46], "Si70": [1.93, 8.9, 1.73], "Si74": [6.86, 5.77, 10.22], "Si76": [2.35, 5.56, 2.99], "Si79": [7.71, 5.31, 2.33], "Si80": [7.71, 0.07, 2.36], "Si86": [4.36, 8.03, 3.29], "Si88": [4.96, 6.37, 1.51], "Si89": [5.87, 1.93, 3.93], "Si92": [7.78, 1.8, 6.1], "Si93": [7.14, 9.15, 4.71], "Si102": [8.71, 2.37, 2.52], "Si103": [2.19, 7.75, 7.3], "Si105": [10.11, 6.41, 3.39], "Si106": [1.96, 7.66, 4.73], "Si107": [6.46, 8.74, 0.86], "Ca112": [5.07, 5.16, 4.5]}}, {"charge": "−1", "unpaired_electrons": 1, "carriers": "some trapped elsewhere in the film", "lowest_of_the_charges_tried_at_fermi_levels": "above 0.45 eV and below 0.86 eV", "formation_energy_in_r2scan_ev": 3.04, "correction_included_in_hse06_ev": 0.22, "bonds_of_the_added_Ca": "N at 2.17, N at 2.23, N at 2.23, N at 2.24 Å", "atoms_with_most_spin": [{"atom": "N1", "spin": 0.49, "from_the_added_atom_angstrom": 3.5, "bonds": "Si at 1.75, Si at 1.75, Si at 1.77 Å"}, {"atom": "N54", "spin": 0.22, "from_the_added_atom_angstrom": 5.9, "bonds": "Si at 1.70, Si at 1.72, Si at 1.97 Å"}], "unpaired_electrons_tried_in_either_method": [1], "starts": {"HSE06": 3, "r²SCAN": 11}, "largest_force_ev_per_angstrom": 0.02, "relaxed_positions_of_atoms_that_moved_over_0.15_angstrom": {"N4": [8.99, 0.92, 1.58], "N7": [0.89, 6.14, 2.25], "N9": [10.44, 7.98, 4.15], "N14": [2.64, 8.48, 3.33], "N16": [4.97, 2.28, 8.17], "N17": [0.8, 7.36, 6.25], "N22": [3.99, 6.07, 0.16], "N24": [8.11, 9.65, 3.31], "N27": [6.04, 10.41, 1.37], "N29": [5.1, 4.5, 6.55], "N30": [10.22, 2.53, 3.37], "N31": [7.21, 5.29, 3.91], "N33": [8.45, 5.15, 9.9], "N36": [1.92, 5.87, 4.63], "N39": [6.39, 5.5, 1.23], "N40": [5.39, 7.98, 1.95], "N42": [8.44, 3.83, 1.68], "N43": [3.23, 7.93, 5.94], "N45": [6.37, 7.44, 10.18], "N46": [8.85, 6.67, 2.24], "N49": [4.8, 0.55, 3.7], "N51": [7.36, 1.54, 3.22], "N55": [6.0, 4.89, 9.06], "N59": [4.97, 3.22, 3.35], "N60": [3.95, 6.33, 2.94], "Si65": [6.08, 5.44, 7.46], "Si70": [1.93, 8.89, 1.74], "Si74": [6.85, 5.78, 10.22], "Si76": [2.35, 5.54, 2.99], "Si79": [7.71, 5.31, 2.33], "Si80": [7.71, 0.07, 2.36], "Si86": [4.37, 8.04, 3.32], "Si88": [4.95, 6.37, 1.51], "Si89": [5.86, 1.93, 3.88], "Si102": [8.72, 2.37, 2.52], "Si103": [2.19, 7.75, 7.3], "Si105": [10.1, 6.41, 3.4], "Si106": [1.98, 7.64, 4.74], "Si107": [6.45, 8.75, 0.88], "Ca112": [5.07, 5.15, 4.49]}}, {"charge": "−2", "unpaired_electrons": 0, "lowest_of_the_charges_tried_at_fermi_levels": "above 0.86 eV", "formation_energy_in_r2scan_ev": 3.54, "correction_included_in_hse06_ev": 0.54, "bonds_of_the_added_Ca": "N at 2.17, N at 2.22, N at 2.23, N at 2.26 Å", "unpaired_electrons_tried_in_either_method": [0], "starts": {"HSE06": 1, "r²SCAN": 7}, "largest_force_ev_per_angstrom": 0.014, "relaxed_positions_of_atoms_that_moved_over_0.15_angstrom": {"N4": [8.98, 0.92, 1.59], "N7": [0.89, 6.14, 2.25], "N9": [10.47, 7.98, 4.15], "N14": [2.64, 8.47, 3.32], "N17": [0.8, 7.35, 6.26], "N24": [8.12, 9.64, 3.31], "N27": [6.04, 10.41, 1.38], "N29": [4.97, 4.56, 6.59], "N30": [10.22, 2.53, 3.38], "N31": [7.22, 5.29, 3.9], "N33": [8.45, 5.15, 9.91], "N36": [1.92, 5.88, 4.62], "N39": [6.39, 5.5, 1.22], "N40": [5.39, 7.97, 1.94], "N42": [8.44, 3.83, 1.68], "N43": [3.22, 7.95, 5.93], "N45": [6.36, 7.45, 10.18], "N46": [8.86, 6.67, 2.24], "N49": [4.79, 0.55, 3.7], "N51": [7.35, 1.54, 3.24], "N55": [5.99, 4.9, 9.06], "N59": [4.97, 3.22, 3.32], "N60": [3.96, 6.31, 2.95], "Si65": [6.02, 5.46, 7.45], "Si70": [1.93, 8.89, 1.74], "Si74": [6.85, 5.79, 10.21], "Si76": [2.36, 5.54, 2.98], "Si79": [7.71, 5.31, 2.33], "Si80": [7.7, 0.07, 2.38], "Si86": [4.38, 8.02, 3.32], "Si88": [4.95, 6.37, 1.52], "Si89": [5.85, 1.95, 3.94], "Si101": [0.58, 5.49, 5.82], "Si102": [8.71, 2.37, 2.54], "Si103": [2.19, 7.75, 7.3], "Si105": [10.11, 6.41, 3.4], "Si106": [1.97, 7.65, 4.73], "Si107": [6.45, 8.75, 0.88], "Ca112": [5.08, 5.1, 4.49]}}]}